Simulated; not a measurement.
{"formula": "LaCu3Rh4O12", "space_group": "Im-3", "property": "orbital make-up of the electronic states", "method": {"name": "r²SCAN+U (U = 3 eV on Cu), with Löwdin's projections of the states", "program": "our DFT code", "known_error": "In our tests on eleven compounds of Cr to Ni, VASP's U, which acts on other orbitals than our DFT code's, gave the d states 1 to 9 points more of the valence edge, in one made the lowest empty state another band's, and moved the d states' centre up by up to 0.4 eV and the anion's p down by up to 0.6 in the five where those were compared, while another choice of orbitals often changes a share by 10 to 60% of itself."}, "notes": ["Our DFT code projects the states on free atoms' orbitals, made orthogonal by Löwdin's method, and our own script averages over energy, so counts and shares are approximate.", "A shell's centre is the mean energy of the middle 80% of its filled states, over all its element's atoms, and its marks are the means around their 10% and 90% points. Its count includes its share of the bonds, so a formally empty shell has one too.", "What a shell has below the lowest energy that is counted, as in the 2s bands of N, O and F, is left out, so its count can be short.", "Energies are from the Fermi level, and states are counted down to −12 eV. A shell may have gaps between its marks, so its centre is a mean and needn't be a level. Weight in a distant band can pull a mark far out, and the centre too.", "The U lowers the filled states of the shell that it acts on and raises the empty ones, so these figures depend on its size.", "Densities of states are of both spins, and are converged to about 5%, except beside narrow peaks and in dips. Those at the Fermi level are averaged over about 0.1 eV, so beside a steep edge they take in its tail.", "The rest of the states lies in shells that aren't named, such as most elements' outer s, or in no orbital, as between the atoms. Most metals' empty p shells aren't projected on, so their neighbours' counts and shares take in part of that weight.", "The d shell of La is wide enough to take in part of the neighbours' states, so its weight in the filled states and at the Fermi level can be too high.", "The f shell of La is empty in the free atom, so its count is mixed in from other states, and its weight in the filled states and at the Fermi level depends much on the projection.", "The remaining notes are on the crystal's structure and ground state.", "r²SCAN+U can choose the wrong magnetic order, or give one to a crystal that really has none."], "caution": "The crystal's structure or ground state is in some doubt; see the notes after the results.", "structure": {"cell": {"a": 7.486}, "sites": [["La", "2a", 0, 0, 0], ["Cu", "6b", 0, 0.5, 0.5], ["Rh", "8c", 0.25, 0.25, 0.25], ["O", "24g", 0, 0.174, 0.3062]], "relaxed_in": "r²SCAN+U (U = 3 eV on Cu)", "starting_structure": "a calculated one from the Alexandria database"}, "values": {"filled_shells": {"La 5d": {"electrons_per_atom": 1.1, "centre_eV": -4.26, "lower_mark_eV": -6.9, "upper_mark_eV": -1.2}, "La 4f": {"electrons_per_atom": 0.2, "centre_eV": -2.9, "lower_mark_eV": -6.0, "upper_mark_eV": -0.5}, "Cu 3d": {"electrons_per_atom": 9.2, "centre_eV": -3.8, "lower_mark_eV": -6.1, "upper_mark_eV": -2.2}, "Rh 4d": {"electrons_per_atom": 7.0, "centre_eV": -3.31, "lower_mark_eV": -6.9, "upper_mark_eV": -0.5}, "O 2p": {"electrons_per_atom": 4.9, "centre_eV": -4.12, "lower_mark_eV": -6.8, "upper_mark_eV": -1.0}}, "states_at_the_fermi_level_per_eV_per_atom": 0.15, "mean_states_per_eV_per_atom_in_ranges_from_the_fermi_level": {"−1.5 to 0 eV": 0.64, "−0.3 to 0 eV": 0.51, "0 to 0.3 eV": 0.24, "0 to 1.5 eV": 0.17}, "shares_at_the_fermi_level_percent": {"Rh 4d": 49, "O 2p": 46, "Cu 3d": 1, "La 4f": 1, "the rest": 2}, "states_at_the_fermi_level_per_eV_per_atom_of_its_element": {"La 5d": 0.013, "La 4f": 0.016, "Cu 3d": 0.012, "Rh 4d": 0.38, "O 2p": 0.12}}, "ground_state": {"method": "r²SCAN+U", "program": "our DFT code", "energy_above_hull_meV_per_atom": 8, "magnetic_order": "ferromagnetic", "kind_of_order_is_decided_in_this_method": false}, "notes_on_the_results": {"notes": ["Within 1.5 eV of the Fermi level the density of states, per eV and atom and averaged over about 0.1 eV, is highest (0.92) at −0.65 eV. It stays above half of that from −1.23 to −0.12 eV. Unaveraged, it is under 0.002, as in a gap or a very light band, from about +0.67 to +0.97 eV.", "The remaining notes are on the crystal's structure and ground state.", "The magnetic order is undecided, since the lowest states are too close to rank with confidence.", "The Rh ions lie on a symmetry axis and, by a rough count from the net moment, may have their d level partly filled, and no run started from a Jahn–Teller distortion that alternates from ion to ion. So r²SCAN+U could have missed a gap that needs such a distortion, or an order of the orbitals or charges.", "The electrons with a U may settle in several states, and this is the lowest that a search found in this cell.", "The ground state's Fermi level lies about 0.6 eV below a gap of about 0.3 eV, with 3 holes between them for every 20 atoms.", "The crystal comes out as a metal with its U, which suits insulators: a U favours moments, and an order of charges or orbitals that would open a gap can be missed.", "The ground state leaves out spin–orbit coupling, which is strong on Rh, and can change or remove the moments, and with them the order and any gap."]}, "run_times": {"this_property": ["Our DFT code, r²SCAN+U single point with density of states (20 atoms, 7×7×7 k-mesh, 13×13×13 k-mesh for the density of states, spin-polarised): 31 s on 16 vCPUs (AMD EPYC)."]}}